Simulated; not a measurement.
{"material": "amorphous SiO₂/largely crystalline HfO₂ with an oxide layer of 50% Ag and 50% Lu, at 10.9×10¹⁴ cations/cm²", "family": "thinner and thicker dipole layers between amorphous silica and largely crystalline hafnia", "design": {"dopant": "Lu", "codopant": "Ag", "share": 50, "cations": 12}, "added_cations_1e14_per_cm2": {"Ag": 5.44, "Lu": 5.44}, "method": "Learned potentials made this structure. NEP89 quenched the two films, and PET-MAD relaxed them, and then, with every mass set to 25 u, melted the middle of the stack at 5000 K, held it at 3200 K for 4.5 ps, cooled it to 1400 K in 9 ps and then to 100 K, and relaxed it. r²SCAN at 500 eV (PAW, Γ point, dipole correction) then relaxed it for up to 12 steps, towards 0.12 eV/Å. Atoms tagged 0 stayed where the potentials put them, and those tagged 2 moved as one body. The undoped stacks' and crystalline oxides' values were calculated beforehand in the DFT code, with the same PAW files. A threshold shift is the vacuum step of a blank, which is the same stack with a layer of HfO₂, less this stack's. The blank's layer has as many cations as this one. What HSE06 adds to the blank is taken from a blank with eight. No cell was tested for whether bonds still join the silica to the hafnia.", "check_against_measurements": "At this dose the method failed its check. With La, Al and Y, mean shifts from the blank were 0.37 V off, where predicting no shift gives 0.29, though the three came out in the measured order. From the stack with no layer, which wasn't the check's zero, they were 0.20 V off. The measured values were interpolated or scaled from other doses, and the other elements and quantities are unchecked at this one. No measured shift was compared for Ag. No measured shift was compared for Lu.", "limits": "There is no silicon channel, gate metal or fixed charge, and the layer was put at the interface by hand. The potentials have no explicit long-range electrostatics. PET-MAD's energies favour large dipoles more than r²SCAN's do, so it probably exaggerates differences between layers. The slab's free faces can set its gap. The melt's height is fixed by an assumed volume for each oxide, which the added thickness mostly repeats.", "note": "This is one small glass. Its step scatters from glass to glass by 0.6 to 1.2 V, depending on the layer, so only the mean of many is a prediction. A state's shares are as the DFT code divides it among the atoms, and another division would give other shares.", "zero_of_the_shifts": "The blank only adds HfO₂ to HfO₂, which should shift nothing, yet its vacuum step lies 0.41 ± 0.05 V from that of the stack with no layer, for an unknown cause. So the zero of these shifts is unsure by about that much, and those from the blank were mostly more negative than the measured ones.", "threshold_shift_of_all_cells_V": {"mean": -1.001, "standard_error": 0.092, "cells": 122, "mean_from_the_stack_with_no_layer": -0.573}, "r2SCAN": {"vacuum_step_hafnia_less_silica_eV": -0.844, "slab_gap_eV": 2.46, "highest_filled_state_shares": {"Si": 0.02, "O": 0.47, "Hf": 0.0, "Ag": 0.47, "Lu": 0.03}, "lowest_empty_state_shares": {"Si": 0.04, "O": 0.46, "Hf": 0.01, "Ag": 0.43, "Lu": 0.06}, "threshold_shift_V": -1.0, "largest_force_left_eV_per_angstrom": 0.038, "dopants": {"Ag": {"effective_coordination_number": 3.1, "oxygen_bond_angstrom": 2.315, "share_of_its_oxygens_on_Si": 0.63, "share_of_its_oxygens_on_Hf": 0.26}, "Lu": {"effective_coordination_number": 4.65, "oxygen_bond_angstrom": 2.161, "share_of_its_oxygens_on_Si": 0.59, "share_of_its_oxygens_on_Hf": 0.41}}, "Si_O_Si_bridges": 41, "oxygens_on_one_Si": 15, "O_O_bonds": 0}, "structure_from_the_learned_potentials": {"cell_angstrom": [10.5, 10.5, 30.0], "elements": "Si O O O O Si O Si O O O O O O O O Si O O O O Si Si O Si Si Si Si O O O O O O O O O Si O O O Si Si O O O Si O Si Si Si Si O O Si O O O O O O O Si Si O O Si Si O Si O O Hf O O O Hf O O Hf O Hf Hf Hf O O O Hf Hf Hf O O O O O O O O O O O Hf O Hf Hf O O O Hf Hf O Hf O Hf O O O O O Hf Hf O O O O O Hf O O O O Hf Hf O Hf O O O O O O O Hf Hf Ag Lu O O Lu Lu O Ag Ag O O O O Ag Lu Lu O O Ag O O Lu O Ag", "tags": "111110011001101000000000011101110111111111001001100110110110101100000001212111111121211212121212122122221121111111212222212221112212211122221222111111111111111111111111", "positions_angstrom": [[1.795, 9.538, 11.415], [5.665, 2.969, 10.309], [1.106, 0.916, 19.063], [2.125, 7.956, 11.071], [4.32, 0.466, 10.299], [8.188, 0.898, 6.848], [1.486, 5.811, 5.199], [4.881, 1.754, 11.199], [10.103, 7.114, 11.001], [5.612, 6.841, 7.196], [10.018, 4.666, 8.458], [9.318, 5.141, 13.134], [5.222, 6.397, 16.296], [2.063, 1.444, 7.819], [8.92, 9.298, 10.182], [3.98, 1.221, 5.87], [5.26, 0.381, 6.441], [0.76, 6.857, 7.514], [5.217, 0.581, 8.042], [10.128, 4.132, 5.952], [8.543, 2.496, 7.175], [6.962, 6.324, 7.994], [1.515, 7.2, 6.108], [6.756, 0.891, 6.036], [4.861, 9.972, 9.15], [1.185, 6.652, 11.053], [9.597, 2.439, 10.662], [8.897, 1.004, 17.294], [9.312, 0.175, 5.874], [8.263, 3.229, 10.087], [7.004, 4.593, 12.015], [1.29, 5.691, 12.342], [3.102, 7.544, 6.322], [0.24, 9.423, 12.058], [6.007, 1.107, 12.174], [2.736, 10.154, 12.491], [6.263, 9.331, 9.787], [6.769, 6.553, 15.815], [1.621, 10.345, 9.993], [10.367, 1.684, 9.409], [6.697, 5.418, 9.454], [6.785, 9.637, 15.96], [1.259, 4.335, 5.912], [4.125, 8.691, 8.457], [1.567, 5.762, 9.767], [7.865, 5.227, 7.129], [2.407, 1.551, 6.189], [8.249, 8.594, 12.499], [7.788, 4.727, 13.506], [0.943, 5.465, 8.335], [9.067, 4.085, 7.207], [7.74, 9.173, 9.113], [5.158, 9.592, 16.168], [0.387, 9.993, 7.738], [9.509, 8.541, 11.484], [7.718, 5.831, 16.952], [1.448, 0.438, 5.493], [9.164, 1.415, 11.852], [0.93, 3.65, 13.889], [7.754, 7.709, 8.427], [0.048, 3.565, 11.356], [8.077, 10.421, 8.193], [6.885, 4.021, 10.432], [0.256, 4.471, 12.709], [0.643, 8.482, 5.556], [5.111, 9.277, 6.117], [0.287, 9.986, 6.115], [4.492, 8.036, 7.0], [2.027, 2.975, 5.455], [0.948, 0.635, 8.739], [1.867, 4.512, 7.416], [3.711, 2.471, 11.989], [8.444, 9.652, 23.262], [6.291, 7.884, 18.981], [4.563, 9.645, 24.749], [5.999, 2.684, 20.949], [10.184, 0.897, 20.659], [2.391, 9.609, 17.343], [6.375, 0.877, 19.283], [2.201, 6.126, 19.39], [6.05, 6.133, 20.795], [4.921, 7.864, 20.686], [0.61, 0.89, 24.359], [2.254, 9.67, 19.432], [7.329, 0.903, 22.979], [8.682, 6.092, 21.016], [8.939, 0.818, 18.992], [5.861, 0.898, 24.373], [7.493, 6.123, 19.279], [3.201, 6.136, 23.268], [3.489, 9.614, 21.138], [1.754, 9.638, 24.787], [6.276, 4.343, 19.004], [4.564, 6.139, 24.75], [3.629, 4.414, 19.15], [1.756, 6.135, 24.787], [8.799, 7.85, 19.114], [7.009, 6.151, 24.801], [1.759, 2.636, 24.786], [0.715, 6.131, 20.907], [4.614, 4.395, 22.785], [0.612, 7.888, 24.364], [4.61, 0.893, 22.787], [0.611, 4.388, 24.363], [2.275, 2.675, 19.416], [3.486, 2.671, 21.112], [4.567, 2.647, 24.742], [7.636, 2.217, 17.308], [7.399, 2.656, 19.445], [10.139, 7.868, 20.665], [2.663, 2.675, 17.381], [4.915, 0.871, 20.73], [3.48, 6.161, 21.081], [10.13, 4.387, 20.607], [9.856, 0.902, 22.776], [0.733, 2.635, 20.88], [9.861, 7.896, 22.78], [4.614, 7.887, 22.79], [9.814, 9.651, 24.734], [5.86, 4.398, 24.375], [8.447, 6.151, 23.268], [1.066, 7.865, 19.125], [7.332, 7.899, 22.983], [7.01, 2.649, 24.795], [7.006, 9.649, 24.792], [7.174, 0.18, 14.786], [4.918, 4.404, 20.688], [1.092, 4.406, 19.128], [2.083, 0.888, 22.971], [9.815, 6.146, 24.741], [8.706, 2.613, 21.039], [8.445, 2.652, 23.264], [3.2, 9.639, 23.27], [0.738, 9.652, 20.874], [7.436, 9.573, 19.422], [8.708, 9.67, 21.064], [9.858, 4.4, 22.779], [2.087, 7.886, 22.978], [7.331, 4.405, 22.984], [2.083, 4.387, 22.973], [3.622, 7.966, 19.139], [9.817, 2.648, 24.736], [5.862, 7.895, 24.377], [3.199, 2.639, 23.265], [4.432, 1.151, 17.034], [3.82, 7.998, 17.039], [4.318, 3.534, 15.144], [8.817, 4.353, 18.976], [3.931, 4.515, 16.954], [7.702, 0.203, 12.756], [3.609, 0.861, 19.235], [3.866, 10.11, 14.313], [5.899, 2.104, 14.855], [7.026, 5.948, 14.294], [7.566, 10.144, 17.313], [9.871, 10.446, 16.477], [2.666, 6.188, 17.336], [6.991, 6.979, 11.586], [2.866, 2.789, 13.834], [1.323, 0.973, 16.694], [7.24, 8.107, 15.67], [6.019, 9.564, 20.919], [10.19, 8.48, 17.325], [10.029, 2.276, 16.964], [7.876, 3.525, 14.575], [8.717, 3.866, 16.574], [2.091, 1.118, 14.793], [0.423, 0.991, 13.372]]}, "structure_after_r2SCAN": {"cell_angstrom": [10.5, 10.5, 30.0], "elements": "Si O O O O Si O Si O O O O O O O O Si O O O O Si Si O Si Si Si Si O O O O O O O O O Si O O O Si Si O O O Si O Si Si Si Si O O Si O O O O O O O Si Si O O Si Si O Si O O Hf O O O Hf O O Hf O Hf Hf Hf O O O Hf Hf Hf O O O O O O O O O O O Hf O Hf Hf O O O Hf Hf O Hf O Hf O O O O O Hf Hf O O O O O Hf O O O O Hf Hf O Hf O O O O O O O Hf Hf Ag Lu O O Lu Lu O Ag Ag O O O O Ag Lu Lu O O Ag O O Lu O Ag", "tags": "111110011001101000000000011101110111111111001001100110110110101100000001212111111121211212121212122122221121111111212222212221112212211122221222111111111111111111111111", "positions_angstrom": [[1.775, 9.468, 11.371], [5.536, 2.968, 10.07], [0.805, 0.667, 18.694], [2.119, 7.894, 11.016], [4.234, 0.462, 10.236], [8.188, 0.898, 6.848], [1.486, 5.811, 5.199], [4.754, 1.823, 11.04], [10.085, 7.085, 10.842], [5.612, 6.841, 7.196], [10.018, 4.666, 8.458], [9.154, 5.162, 12.99], [5.005, 6.208, 16.006], [2.063, 1.444, 7.819], [8.881, 9.328, 10.221], [3.98, 1.221, 5.87], [5.26, 0.381, 6.441], [0.76, 6.857, 7.514], [5.217, 0.581, 8.042], [10.128, 4.132, 5.952], [8.543, 2.496, 7.175], [6.962, 6.324, 7.994], [1.515, 7.2, 6.108], [6.756, 0.891, 6.036], [4.861, 9.972, 9.15], [1.154, 6.615, 11.001], [9.51, 2.448, 10.55], [8.649, 0.802, 16.925], [9.312, 0.175, 5.874], [8.182, 3.188, 9.905], [6.896, 4.45, 11.833], [1.179, 5.689, 12.318], [3.102, 7.544, 6.322], [0.244, 9.313, 12.047], [5.916, 1.259, 12.018], [2.819, 10.07, 12.343], [6.276, 9.375, 9.817], [6.542, 6.365, 15.529], [1.564, 10.313, 9.984], [10.355, 1.696, 9.355], [6.636, 5.405, 9.377], [6.544, 9.419, 15.614], [1.259, 4.335, 5.912], [4.125, 8.691, 8.457], [1.598, 5.699, 9.758], [7.865, 5.227, 7.129], [2.407, 1.551, 6.189], [8.236, 8.449, 12.456], [7.658, 4.581, 13.296], [0.943, 5.465, 8.335], [9.067, 4.085, 7.207], [7.742, 9.173, 9.111], [4.933, 9.351, 15.911], [0.387, 9.993, 7.738], [9.497, 8.462, 11.456], [7.505, 5.642, 16.637], [1.448, 0.438, 5.493], [9.012, 1.404, 11.695], [0.73, 3.678, 13.858], [7.754, 7.709, 8.427], [-0.074, 3.574, 11.289], [8.077, 10.421, 8.193], [6.791, 3.964, 10.257], [0.106, 4.487, 12.645], [0.643, 8.482, 5.556], [5.111, 9.277, 6.117], [0.287, 9.986, 6.115], [4.492, 8.036, 7.0], [2.027, 2.975, 5.455], [0.948, 0.635, 8.739], [1.867, 4.512, 7.416], [3.546, 2.54, 11.771], [8.127, 9.401, 22.854], [5.988, 7.658, 18.594], [4.247, 9.394, 24.34], [5.693, 2.466, 20.523], [9.881, 0.657, 20.265], [2.068, 9.356, 16.947], [6.053, 0.653, 18.858], [1.884, 5.877, 19.0], [5.741, 5.88, 20.374], [4.614, 7.635, 20.283], [0.293, 0.64, 23.951], [1.943, 9.421, 19.044], [7.012, 0.652, 22.571], [8.37, 5.854, 20.61], [8.634, 0.589, 18.617], [5.544, 0.647, 23.965], [7.183, 5.915, 18.873], [2.884, 5.885, 22.86], [3.183, 9.353, 20.739], [1.438, 9.387, 24.379], [5.878, 4.102, 18.498], [4.247, 5.889, 24.342], [3.263, 4.175, 18.843], [1.439, 5.884, 24.379], [8.491, 7.625, 18.712], [6.692, 5.901, 24.393], [1.442, 2.386, 24.378], [0.403, 5.887, 20.517], [4.297, 4.145, 22.377], [0.295, 7.638, 23.956], [4.293, 0.642, 22.379], [0.294, 4.137, 23.955], [1.955, 2.445, 19.036], [3.176, 2.403, 20.721], [4.25, 2.397, 24.334], [7.415, 2.019, 16.89], [7.075, 2.427, 19.019], [9.829, 7.626, 20.257], [2.428, 2.454, 17.035], [4.604, 0.635, 20.323], [3.171, 5.944, 20.688], [9.809, 4.146, 20.213], [9.54, 0.652, 22.367], [0.416, 2.406, 20.496], [9.544, 7.646, 22.372], [4.297, 7.637, 22.382], [9.497, 9.401, 24.325], [5.544, 4.147, 23.967], [8.13, 5.901, 22.86], [0.753, 7.615, 18.72], [7.015, 7.649, 22.574], [6.693, 2.398, 24.387], [6.69, 9.398, 24.384], [6.893, -0.068, 14.408], [4.608, 4.172, 20.305], [0.741, 4.173, 18.717], [1.766, 0.637, 22.563], [9.498, 5.895, 24.333], [8.38, 2.369, 20.629], [8.128, 2.402, 22.856], [2.883, 9.388, 22.862], [0.43, 9.399, 20.479], [7.135, 9.345, 19.028], [8.399, 9.431, 20.664], [9.542, 4.149, 22.371], [1.77, 7.636, 22.57], [7.014, 4.154, 22.576], [1.766, 4.137, 22.565], [3.321, 7.732, 18.737], [9.5, 2.397, 24.327], [5.546, 7.644, 23.969], [2.882, 2.389, 22.857], [4.279, 1.023, 16.702], [3.499, 7.76, 16.638], [4.186, 3.374, 14.899], [8.47, 4.113, 18.602], [3.863, 4.305, 16.734], [7.521, 0.077, 12.405], [3.295, 0.598, 18.846], [3.732, 9.97, 14.186], [5.707, 1.918, 14.515], [6.77, 5.74, 14.027], [7.331, 9.938, 16.945], [9.603, 10.293, 16.031], [2.448, 5.907, 16.974], [6.831, 6.916, 11.679], [2.66, 2.737, 13.632], [1.095, 0.761, 16.351], [7.018, 7.9, 15.332], [5.713, 9.34, 20.516], [9.945, 8.294, 16.87], [9.834, 2.059, 16.741], [7.8, 3.345, 14.299], [8.627, 3.69, 16.297], [1.839, 1.028, 14.455], [0.058, 1.046, 13.252]]}, "run_times": ["melt and quench of 2 cells with the learned potential PET-MAD, 64 runs (168 atoms): 2,308 to 5,326 s each on 4 vCPUs (AMD EPYC, Intel Xeon).", "r²SCAN relaxation, 125 runs (168 atoms): 147 to 1,434 s each on 16 vCPUs (AMD EPYC, Intel Xeon).", "HSE06 single point, 4 runs (168 atoms): 546 to 1,213 s each on 16 vCPUs (AMD EPYC, Intel Xeon)."]}